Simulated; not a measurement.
{"formula": "Hg3AsS4Cl", "space_group": "P6_3mc", "property": "the band gap as a Kohn–Sham gap plus an explicit derivative discontinuity", "method": {"name": "the GLLB-SC potential, starting from the crystal as relaxed in r²SCAN", "program": "GPAW 26.7.0", "run_in": "GLLB-SC", "in_general": "Kuisma and colleagues' potential (2010) models exact exchange, and jumps when an electron is added. It runs self-consistently on the ground state's structure, in any antiferromagnetic order, without spin–orbit coupling. Against measured gaps (Tran and Blaha's list, 2017), at measured cells, ours err by 0.35 eV without bias for 29 common s–p semiconductors. They average 0.8 eV too high for 19 wide-gap insulators, and 0.9 too low for four copper(I) compounds. GPAW gives the levels and the discontinuity, and our own scripts find the band edges. Any check in JDFTx uses pseudopotentials from an atomic solver of our own, since it can't read GPAW's files."}, "values": {"band_gap_in_GLLB-SC_in_eV": 2.4, "excess_of_the_least_direct_gap_over_the_band_gap_in_GLLB-SC_in_eV": 0.39}, "structure": {"cell": {"a": 7.511, "c": 9.263}, "sites": [["Hg", "6c", 0.4967, 0.5033, 0], ["As", "2a", 0, 0, 0.0166], ["S", "2b", "1/3", "2/3", 0.1349], ["S", "6c", 0.1487, 0.8513, 0.3853], ["Cl", "2b", "1/3", "2/3", 0.7115]], "relaxed_in": "r²SCAN", "starting_structure": "a measured one from the Crystallography Open Database"}, "notes_on_the_results": {"notes": ["Band gap in GLLB-SC, by GPAW, on the structure that r²SCAN gave: 2.40 eV, indirect, from K to a point near k = (0, 0, 0.22). The least direct gap is 2.79 eV, at a point near k = (0, 0, 0.22). Here k is in the reciprocal axes of the conventional cell.", "The Kohn–Sham levels lie 1.68 eV apart, and the derivative discontinuity raises the empty ones by 0.72 eV.", "We made the PAW file for Hg afresh with GPAW's generator, in GLLB-SC, on a finer radial grid than the supplied one's and with a smaller sphere and a weaker filter on the projectors. In GLLB-SC it's untested against an all-electron program.", "Band gap in r²SCAN itself, by our DFT code in the ground state: 1.75 eV, indirect, from K to a point near k = (0, 0, 0.2)."]}, "run_times": {"this_calculation": ["GPAW, GLLB-SC ground state and band-edge search, with the making of its PAW files (18 atoms, 3×3×3 k-mesh): 15 min on 16 vCPUs (Intel Xeon)."]}}